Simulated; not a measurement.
{"formula": "Cu2Zn3", "space_group": "Imma", "property": "electric field gradients and quadrupole couplings", "method": {"name": "r²SCAN", "program": "dft", "known_error": "In our tests on 74 crystals, 83 quadrupole couplings of various elements lay typically 10% from the measured ones, and within 25% four times in five, though small ones can be far off."}, "notes": ["The gradients are for atoms at rest. Vzz is the tensor's principal value of largest size. A coupling is the size of eQVzz/h, for the isotope's tabulated quadrupole moment Q (Stone, IAEA, INDC(NDS)-0833, 2021). A site's number counts its element's sites in the structure's order."], "caution": "Some of these results are doubtful; see the notes after them.", "values": {"sites": {"Cu1": {"Vzz_1e21_V_per_m2": 0.99, "asymmetry": 0.73, "Vzz_axis": "along b", "isotope": "63Cu", "quadrupole_coupling_size_MHz": 5.26, "highest_NQR_line_MHz": 2.86}, "Cu2": {"Vzz_1e21_V_per_m2": 1.41, "asymmetry": 0.15, "Vzz_axis": "along b", "isotope": "63Cu", "quadrupole_coupling_size_MHz": 7.51, "highest_NQR_line_MHz": 3.77}, "Zn1": {"Vzz_1e21_V_per_m2": 7.21, "asymmetry": 0.19, "isotope": "67Zn", "quadrupole_coupling_size_MHz": 21.3, "highest_NQR_line_MHz": 6.34}, "Zn2": {"Vzz_1e21_V_per_m2": -4.14, "asymmetry": 0.33, "isotope": "67Zn", "quadrupole_coupling_size_MHz": 12.2, "highest_NQR_line_MHz": 3.59}}}, "structure": {"cell": {"a": 3.897, "b": 6.234, "c": 11.212}, "sites": [["Cu", "4e", 0, 0.25, 0.1773], ["Cu", "4e", 0, 0.25, 0.4765], ["Zn", "4a", 0, 0, 0], ["Zn", "8h", 0, 0.048, 0.6721]], "relaxed_in": "r²SCAN", "starting_structure": "a calculated one from the Alexandria database"}, "ground_state": {"method": "r²SCAN", "program": "dft", "energy_above_hull_meV_per_atom": 70, "magnetic_order": "none"}, "notes_on_the_results": {"notes": ["By Löwdin's projections, Cu1's d orbitals hold 9.81 electrons, and dxy + dx²−y² − (dxz + dyz)/2 − dz² is 0.00, with z along the axis of Vzz; Cu2's d orbitals hold 9.82 electrons, and dxy + dx²−y² − (dxz + dyz)/2 − dz² is +0.01, with z along the axis of Vzz. These counts move charge from anions to cations, so they compare only between sites with like neighbours, and to about 0.03 electron. A positive imbalance makes Vzz more positive, but uneven p orbitals, which aren't counted, often outweigh it.", "At Zn1 and Zn2, a coarser mesh of k-points may change the gradient by up to a quarter, or by 0.04 × 10²¹ V/m² where it is small.", "The remaining notes are on the crystal's structure and ground state.", "The crystal's relaxation began in space group C2/c with 10 atoms in the primitive cell, and ended within 0.03 Å of the higher symmetry of space group Imma.", "Another structure of this formula, one from Alexandria in space group Fdd2, lies 10 meV per atom below the crystal."]}, "run_times": {"this_property": ["r²SCAN single point with electric field gradients, 2 runs (10 atoms): 17 s (3,000 k-points) and 27 s (1,536 k-points) on 16 vCPUs.", "r²SCAN single point (10 atoms, 648 k-points): 92 s on 4 vCPUs (Intel Xeon).", "Together these used 18 vCPU-minutes."]}}